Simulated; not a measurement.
{"formula": "InAlN2", "space_group": "I-42d", "property": "phonon spectrum", "method": {"name": "harmonic phonons by finite displacements in r²SCAN", "program": "The DFT code for the forces and phonopy 4.13 for the interpolation, with our own scripts for the force constants and sums", "known_error": "In our tests of r²SCAN on insulators without moments, the highest optical frequency at Γ, without any longitudinal shift, was typically 1.3% from the measured one (91 crystals) and the entropy at 298 K 1.2% (62), with nine in ten within about 6 and 4%, but one soft polar mode was 30% too low."}, "notes": ["The force constants are from frozen waves at 10 distinct wavevectors, on a superlattice that is at least 13 Å across.", "The LO–TO splitting is from Born charges and ε∞ found by perturbation theory with r²SCAN.", "The optical frequencies at Γ are without the shift of the longitudinal modes.", "The sums over the modes are given whether or not the crystal survives to each temperature, and leave out anharmonicity and thermal expansion.", "An instability between the calculated wavevectors could be missed, as could a weak one to a uniform strain.", "The Debye temperature is that of a Debye spectrum with the same mean frequency, and can lie far from the usual one, which rests on the sound waves.", "The dispersion's lines are in the reciprocal axes of the conventional cell, and run from Γ up to the wave that doubles the primitive cell. A point with * is interpolated, which is least sure for the lowest branches, and can make a real mode imaginary. At ζ = 0 the longitudinal modes have their shift for that direction.", "Wavevectors q are in the reciprocal axes of the conventional cell.", "The remaining notes are on the crystal's structure and ground state.", "The gap in r²SCAN is typically 20 to 30% too narrow, by our tests."], "structure": {"cell": {"a": 4.707, "c": 9.184}, "sites": [["In", "4a", 0, 0, 0], ["Al", "4b", 0, 0, 0.5], ["N", "8d", 0.2985, 0.25, 0.125]], "relaxed_in": "r²SCAN", "starting_structure": "a calculated one from the Alexandria database"}, "values": {"has_imaginary_modes": false, "highest_frequency_cm-1": 795, "optical_frequencies_at_gamma_cm-1": [152, 152, 174, 224, 294, 294, 410, 410, 473, 513, 513, 539, 576, 589, 589, 599, 640, 676, 676, 697, 702], "highest_longitudinal_frequency_at_gamma_cm-1": 795, "frequencies_at_zone_boundary_cm-1": {"q = (1/2, 1/2, 0)": [98, 98, 121, 121, 151, 151, 274, 274, 352, 352, 426, 426, 514, 514, 539, 539, 595, 595, 637, 637, 693, 693, 715, 715], "q = (1/2, 0, 1/2)": [101, 126, 130, 155, 162, 174, 267, 290, 324, 354, 405, 417, 503, 523, 553, 566, 591, 614, 625, 672, 686, 692, 728, 733], "q = (0, 0, 1)": [110, 110, 137, 137, 146, 146, 288, 288, 328, 328, 420, 420, 510, 510, 573, 573, 599, 599, 637, 637, 674, 674, 758, 758]}, "dispersion_cm-1": {"(ζ, 0, 0)": {"ζ = 0": [0, 0, 0, 152, 153, 174, 224, 294, 304, 410, 412, 473, 513, 522, 539, 576, 589, 599, 640, 645, 676, 697, 702, 777], "ζ = 1/4*": [71, 77, 110, 150, 157, 169, 236, 292, 299, 397, 407, 453, 508, 524, 544, 572, 597, 597, 634, 660, 681, 696, 703, 766], "ζ = 1/2": [101, 121, 123, 152, 172, 186, 260, 289, 308, 373, 404, 415, 501, 530, 546, 565, 593, 611, 625, 682, 684, 690, 716, 743], "ζ = 3/4*": [106, 121, 124, 150, 153, 169, 281, 288, 333, 345, 402, 416, 505, 522, 551, 570, 591, 609, 627, 674, 678, 681, 742, 742], "ζ = 1": [110, 110, 137, 137, 146, 146, 288, 288, 328, 328, 420, 420, 510, 510, 573, 573, 599, 599, 637, 637, 674, 674, 758, 758]}, "(ζ, ζ, 0)": {"ζ = 0": [0, 0, 0, 152, 153, 174, 224, 294, 304, 410, 412, 473, 513, 522, 539, 576, 589, 599, 640, 645, 676, 697, 702, 777], "ζ = 1/8*": [39, 59, 90, 148, 158, 170, 230, 296, 298, 402, 410, 461, 513, 518, 547, 574, 592, 598, 639, 647, 679, 697, 701, 772], "ζ = 1/4": [73, 99, 135, 149, 153, 166, 245, 288, 303, 386, 412, 440, 504, 524, 557, 563, 591, 598, 634, 649, 686, 697, 698, 758], "ζ = 3/8*": [95, 102, 135, 141, 144, 154, 258, 294, 315, 373, 420, 428, 503, 527, 542, 552, 587, 601, 631, 645, 692, 694, 702, 736], "ζ = 1/2": [98, 98, 121, 121, 151, 151, 274, 274, 352, 352, 426, 426, 514, 514, 539, 539, 595, 595, 637, 637, 693, 693, 715, 715]}, "(0, 0, ζ)": {"ζ = 0": [0, 0, 0, 152, 152, 174, 239, 294, 294, 410, 410, 473, 513, 513, 576, 589, 589, 599, 614, 640, 676, 676, 697, 795], "ζ = 1/4*": [43, 43, 57, 150, 150, 171, 241, 293, 293, 412, 412, 459, 512, 512, 576, 590, 590, 593, 619, 640, 676, 676, 703, 793], "ζ = 1/2": [80, 80, 104, 143, 143, 165, 252, 292, 292, 415, 415, 425, 511, 511, 574, 584, 594, 594, 626, 640, 675, 675, 719, 786], "ζ = 3/4*": [103, 103, 133, 138, 138, 156, 282, 289, 289, 378, 419, 419, 510, 510, 572, 577, 598, 598, 633, 639, 675, 675, 739, 775], "ζ = 1": [110, 110, 137, 137, 146, 146, 288, 288, 328, 328, 420, 420, 510, 510, 573, 573, 599, 599, 637, 637, 674, 674, 758, 758]}}, "density_of_states": {"bin_width_cm-1": 40, "percent_of_modes": [0, 1, 7, 11, 5, 0, 4, 6, 2, 3, 8, 0, 6, 8, 8, 7, 5, 11, 4, 1]}, "mean_frequency_cm-1": 430, "mean_frequency_by_element_cm-1": {"In": 165, "Al": 423, "N": 566}, "debye_temperature_of_the_mean_frequency_K": 825, "widest_gap_cm-1": 38, "branch_groups": [{"branches": 6, "range_cm-1": [0, 186], "kinetic_energy_percent": {"In": 88}}, {"branches": 6, "range_cm-1": [224, 473], "kinetic_energy_percent": {"Al": 65, "N": 26}}, {"branches": 12, "range_cm-1": [500, 795], "kinetic_energy_percent": {"N": 84, "Al": 15}}], "zero_point_energy_meV_per_atom": 80.0, "vibrational_free_energy_meV_per_atom": {"50 K": 80, "100 K": 79, "200 K": 72, "298 K": 58, "600 K": -15, "1000 K": -166}, "vibrational_entropy_J_per_K_mol_atoms": {"50 K": 0.9, "100 K": 3.7, "200 K": 10.0, "298 K": 15.9, "600 K": 30.0, "1000 K": 42.0}, "isochoric_heat_capacity_J_per_K_mol_atoms": {"50 K": 2.3, "100 K": 6.0, "200 K": 12.6, "298 K": 17.2, "600 K": 22.4, "1000 K": 24.0}, "isochoric_specific_heat_at_298_K_J_per_g_K": 0.405, "mean_on_site_force_constant_N_per_m": {"In": 250, "Al": 327, "N": 282}, "rms_displacement_along_one_axis_at_298_K_Å": {"In": 0.065, "Al": 0.06, "N": 0.066}, "rms_displacement_along_one_axis_at_0_K_Å": {"In": 0.033, "Al": 0.042, "N": 0.05}, "rms_displacement_by_axis_at_298_K_Å": {"In": {"c": 0.068, "perpendicular to c": 0.064}, "Al": {"c": 0.061, "perpendicular to c": 0.06}, "N": {"c": 0.068, "perpendicular to c": 0.066}}}, "ground_state": {"method": "r²SCAN", "program": "dft", "energy_above_hull_meV_per_atom": 35, "magnetic_order": "none"}, "notes_on_the_results": {"notes": ["The zone's boundary is listed only where a wave doubles the cell. The softest mode there has 91% of its kinetic energy on In. In moves furthest.", "The remaining notes are on the crystal's structure and ground state.", "Another structure of this formula, one from the Materials Project in space group Pna2_1, lies 22 meV per atom below the crystal."]}, "run_times": {"this_property": ["r²SCAN single point, 9 runs (8 atoms, 256 k-points): 10 to 16 s each on 4 vCPUs (AMD EPYC), summing to 1.9 min.", "r²SCAN single point, 60 runs: from 8 s (16 atoms, 128 k-points) to 23 s (32 atoms, 64 k-points) on 16 vCPUs (AMD EPYC), summing to 15 min.", "r²SCAN DFPT permittivity and Born charges with their ground state (8 atoms, 128 k-points, further k-points of its own for the field's response): 26 s on 4 vCPUs (AMD EPYC).", "phonopy, phonon spectrum and thermal properties from given force constants (8 atoms): 3 s on 4 vCPUs (AMD EPYC).", "phonopy, phonon density of states from given force constants (8 atoms): 2 s on 4 vCPUs (AMD EPYC).", "phonopy, phonon dispersion from given force constants (8 atoms): 2 s on 4 vCPUs (AMD EPYC).", "Together these used 4.1 vCPU-hours."]}}